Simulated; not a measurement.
{"formula": "MgPdZn2", "space_group": "Pmmn", "property": "optical response and colour of a metal", "method": {"name": "r²SCAN", "program": "dft", "known_error": "In our tests on 21 metals, its reflectance near 633 nm missed the measured one by 4 percentage points in the median, but by 19 to 28 in copper, TiN and AuAl₂, and in an earlier test by 38 in VN."}, "notes": ["The spectrum is that of independent particles, without local fields or spin–orbit coupling. The free electrons' damping isn't calculated, but taken as 0.1 eV. The transitions between bands are smeared by 0.1 eV, and their lifetimes, which would smooth peaks and dips, are left out.", "A reflectance is a flat surface's at normal incidence, and the colour is that of its mirror reflection in daylight. They and ε are means over polarisations. The film is free-standing and has that mean ε, and the sunlight is AM1.5G. The sphere is far smaller than the wavelength, and a value for a range is a mean over photon energy. The dip is the lowest clear local minimum from 390 to 750 nm, and its place is only rough.", "The lowest plasmon is taken as the first energy at which ε₁ rises through zero with an ε₂ under 2, or under 5 if that zero is sharp. The strongest peak of energy loss can lie far higher. Over 8 eV ε₁ often grazes zero, so the plasmon can be many eV wide, and another zero could have counted. Its energy hasn't been tested against measurement."], "caution": "The crystal's structure or ground state is in some doubt; see the notes after the results.", "structure": {"origin_choice": 2, "cell": {"a": 4.463, "b": 5.447, "c": 4.906}, "sites": [["Mg", "2a", 0.25, 0.25, 0.1367], ["Pd", "2b", 0.25, 0.75, 0.1737], ["Zn", "4e", 0.25, 0.5044, 0.6518]], "relaxed_in": "r²SCAN", "starting_structure": "a calculated one from the Open Quantum Materials Database"}, "values": {"unscreened_plasma_energy_of_free_electrons_eV": 6.97, "least_unscreened_plasma_energy_over_polarisations_eV": 5.92, "polarisation_of_plasmon_and_onset": "along a", "lowest_plasmon_eV": 12.61, "interband_onset_eV": null, "reflectance_percent": {"450 nm": 53, "550 nm": 64, "633 nm": 77, "650 nm": 78}, "permittivity_at_633_nm": {"ε1": -16, "ε2": 11}, "dip_in_reflectance": {"wavelength_nm": 480, "reflectance_percent": 49}, "interband_ε2": {"0.5 eV": 40, "0.75 eV": 53, "1 eV": 26, "1.25 eV": 25, "1.5 eV": 25, "2 eV": 9.9, "3 eV": 12, "5 eV": 4.7}, "plasmonic_quality_−ε1/ε2_at_633_nm": 1.4, "colour_CIELAB": {"L*": 84, "a*": 8, "b*": 12, "C*": 14}, "sunlight_absorbed_by_an_opaque_piece_percent": 27, "daylight_through_a_10_nm_film_percent": 38, "width_of_hyperbolic_range_eV": 0.0, "absorption_of_a_small_sphere_in_water_um2_per_um3": {"400 to 700 nm": 20, "700 to 1350 nm": 2.9}, "mean_interband_ε2_from_800_to_2500_nm": 34}, "ground_state": {"method": "r²SCAN", "program": "dft", "energy_above_hull_meV_per_atom": 36, "magnetic_order": "none"}, "notes_on_the_results": {"notes": ["The free electrons' plasma energy is 6.97 eV (8.2 along a, 6.6 along b and 5.9 along c). The plasmon is given for light polarised along a, where the crystal conducts best. With the transitions between bands, the lowest plasmon lies at 12.61 eV, where that polarisation's ε₁ rises through zero and ε₂, with the free electrons' part, is 1.1.", "Up to 8 eV, the mean ε₂ of the transitions between bands has a local peak of 14 at 2.8 eV. For light polarised along a, the ε₂ of the transitions between bands is already over 1 at 0.3 eV, the lowest energy that is looked at, so no onset is given. A clear window, in which it stays under 1 just above the plasmon, is looked for only where the plasmon lies under 5 eV.", "At 633 nm, depending on the polarisation, it reflects 79% along a, 81% along b and 72% along c, a contrast of 9 points.", "Between 0.5 and 5 eV, a small sphere of it in water absorbs with its most prominent peak at 2.39 eV, where its cross-section for each volume is 29 μm² per μm³ and ε is −5.5 + 7.9i for the polarisation that absorbs most. By 5 eV that cross-section has risen further, to 113. The sphere's plasmon needs ε₁ near −3.5 and a small ε₂.", "From 2.45 eV to 2.69 eV, ε₁ is negative for one polarisation and positive for another. But to count as hyperbolic it has to be larger in size than ε₂ in both, and no such range is 0.05 eV wide. Within that stretch it comes nearest at 2.56 eV, where ε is −3.1 + 9.1i along a, −3.8 + 10i along b and 1.4 + 14i along c.", "The remaining notes are on the crystal's structure and ground state.", "Another structure of this formula, one from OQMD in space group I4/mmm, lies 16 meV per atom below the crystal."]}, "run_times": {"this_property": ["r²SCAN single point with independent-particle optics (8 atoms, 504 k-points, 252-point k-mesh for the optics, 101 bands, k·p interpolation between the k-points): 62 s on 4 vCPUs (AMD EPYC)."]}}